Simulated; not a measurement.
{"formula": "Bi2ZnPtO6", "space_group": "P2_1/c", "property": "band gap under pressure", "method": {"name": "r²SCAN, from cells of slightly less and more volume with the shape and atoms relaxed, at 0 K", "program": "dft", "known_error": "In our tests of r²SCAN on nine mostly stiff crystals without moments, the gap's dE/d ln V was on average 1.0 eV from the measured one and its dE/dP 7 meV per GPa, though a soft crystal's error per GPa can be many times that."}, "notes": ["The slopes leave out spin–orbit coupling, which can change them.", "The remaining notes are on the crystal's structure and ground state.", "The gap of an oxide of Zn, Cd, In or tetravalent Sn in r²SCAN is often half the real one."], "values": {"gap_slope_with_pressure_meV_per_GPa": 14.0, "gap_slope_with_log_volume_eV": -1.54, "least_direct_gap_slope_with_log_volume_eV": -1.08, "hydrostatic_bulk_modulus_GPa": 111}, "structure": {"cell": {"a": 5.551, "b": 5.816, "c": 9.491, "beta": 124.14}, "sites": [["Bi", "4e", 0.2349, 0.0669, 0.7291], ["Zn", "2a", 0, 0, 0], ["Pt", "2d", 0.5, 0, 0.5], ["O", "4e", 0.1594, 0.0431, 0.256], ["O", "4e", 0.2048, 0.6762, 0.021], ["O", "4e", 0.3509, 0.2274, 0.0657]], "relaxed_in": "r²SCAN", "starting_structure": "a calculated one from the Alexandria database"}, "ground_state": {"method": "r²SCAN", "program": "dft", "energy_above_hull_meV_per_atom": 44, "band_gap_eV": 1.51, "band_gap_with_spin_orbit_eV": 1.44, "magnetic_order": "none"}, "notes_on_the_results": {"notes": ["With 2% less and more volume (steps of 0.02 in ln V), and the shape and atoms relaxed, the pressure changes by +2.36 and −2.06 GPa, which is a bulk modulus of 111 GPa. Each 1% of volume changes a by 0.31%, b by 0.34% and c by 0.31%, and the angles too.", "The r²SCAN gap changes by +31 meV when squeezed and by −30 meV when stretched, so dE/d ln V is −1.54 eV and dE/dP is 14.0 meV per GPa.", "The least direct gap changes by +22 meV when squeezed and by −21 meV when stretched, so its dE/d ln V is −1.08 eV and its dE/dP is 9.8 meV per GPa."]}, "run_times": {"this_property": ["r²SCAN relaxation in a fixed cell, 9 runs (20 atoms, 160 k-points): from 19 s (4 steps) to 74 s (6 steps) on 16 vCPUs, summing to 4.4 min.", "r²SCAN single point with band energies, 3 runs (20 atoms, 36 k-points, bands at 59 k-points): 6 to 9 s each on 16 vCPUs (AMD EPYC), summing to 21 s.", "Together these used 76 vCPU-minutes."]}}